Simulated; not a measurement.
{"formula": "Cu3(AsO4)2", "space_group": "P2_1/c", "property": "a calculation that gave no result", "of": {"calculation": "magnetocrystalline anisotropy", "settings": {"functional": "r2SCAN", "self-consistent": false}}, "method": {"name": "magnetocrystalline anisotropy, for the crystal as relaxed in r²SCAN+U (U = 3 eV on Cu)", "program": "dft"}, "notes": ["The remaining notes are on the crystal's structure and ground state.", "A crystal with this formula and space group has been made, but this one began from another, predicted structure, and needn't have the same arrangement of atoms.", "In our tests on ten oxides and oxychlorides of divalent Cu, the gap in r²SCAN with a U missed measured ones by 0.4 eV on average, and was from 1.0 too narrow to 0.4 too wide.", "r²SCAN+U can choose the wrong magnetic order, or give one to a crystal that really has none."], "caution": "The crystal's structure or ground state is in some doubt; see the notes after the results.", "structure": {"cell": {"a": 6.207, "b": 7.848, "c": 6.39, "beta": 110.57}, "sites": [["Cu", "2a", 0, 0, 0], ["Cu", "4e", 0.2705, 0.2388, 0.3941], ["As", "4e", 0.2562, 0.6153, 0.1439], ["O", "4e", 0.0264, 0.7446, 0.5532], ["O", "4e", 0.2314, 0.0084, 0.8552], ["O", "4e", 0.2487, 0.5034, 0.9189], ["O", "4e", 0.4994, 0.2291, 0.2525]], "relaxed_in": "r²SCAN+U (U = 3 eV on Cu)", "starting_structure": "a calculated one from the Alexandria database"}, "ground_state": {"method": "r²SCAN+U", "program": "dft", "energy_above_hull_meV_per_atom": 18, "magnetic_order": "ferrimagnetic", "kind_of_order_is_decided_in_this_method": false}, "notes_on_the_results": {"notes": ["The anisotropy is not settled, since the spins' response to spin–orbit coupling comes out unstable. An unstable response may be the method's fault, or the calculated collinear order may be no minimum.", "The remaining notes are on the crystal's structure and ground state.", "The crystal lies 18 meV per atom above another structure of this formula, a measured one (COD 9000987) in space group P2_1/c too but with its atoms arranged differently.", "The magnetic order is undecided, since the lowest states are too close to rank with confidence.", "The gap depends on the order: in r²SCAN+U and on the same k-points, another state, with opposed spins and no net moment, has a gap that is 0.06 eV wider."]}, "run_times": {"this_calculation": ["r²SCAN single point with force-theorem magnetic anisotropy, stopped by an error, 3 runs (26 atoms, 45 k-points, spin-polarised): 78 s to 3.2 min each on 16 vCPUs (Intel Xeon), summing to 7.0 min."]}}